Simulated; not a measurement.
{"formula": "BaSrSb", "space_group": "P4/nmm", "property": "electric field gradients and quadrupole couplings", "method": {"name": "r²SCAN+rVV10", "program": "dft", "known_error": "In our tests on 74 crystals, none a known magnet or with a U, 83 quadrupole couplings lay typically 10% from the measured ones, but small ones can be far off, and in four salts with nearly degenerate d orbitals Fe's Mössbauer splittings were mostly 1.6 to 3 times too large."}, "notes": ["The gradients are for atoms at rest. Vzz is the tensor's principal value of largest size. A coupling is the size of eQVzz/h, for the isotope's tabulated quadrupole moment Q (Stone, IAEA, INDC(NDS)-0833, 2021).", "Spin–orbit coupling is left out, which can move the gradients at and beside Sb. In our tests it moved some heavy elements' by next to nothing, and Bi's in Bi₂Se₃ by over half.", "The gradients are those of the magnetic state, whose order, uneven filling of the orbitals or slight distortion can give a site a gradient or an asymmetry that the structure's symmetry forbids. Where it makes a site's atoms differ, the largest is given. An NQR line leaves out the hyperfine field of that order, which would split it."], "caution": "Some of these results are doubtful; see the notes after them.", "values": {"sites": {"Ba": {"Vzz_1e21_V_per_m2": -1.43, "asymmetry": 0.0, "isotope": "137Ba", "quadrupole_coupling_size_MHz": 8.16, "highest_NQR_line_MHz": 4.08}, "Sr": {"Vzz_1e21_V_per_m2": -4.23, "asymmetry": 0.0, "isotope": "87Sr", "quadrupole_coupling_size_MHz": 31.2, "highest_NQR_line_MHz": 5.2}, "Sb": {"Vzz_1e21_V_per_m2": 2.6, "asymmetry": 0.0, "Vzz_axis": "along c (towards a neighbouring Ba)", "isotope": "121Sb", "quadrupole_coupling_size_MHz": 34.2, "highest_NQR_line_MHz": 10.2}}}, "structure": {"origin_choice": 2, "cell": {"a": 5.062, "c": 9.386}, "sites": [["Ba", "2c", 0.25, 0.25, 0.356], ["Sr", "2a", 0.75, 0.25, 0], ["Sb", "2c", 0.25, 0.25, 0.7424]], "relaxed_in": "r²SCAN+rVV10", "starting_structure": "a calculated one from the Alexandria database"}, "ground_state": {"method": "r²SCAN+rVV10", "program": "dft", "energy_above_hull_meV_per_atom": 51, "magnetic_order": "antiferromagnetic", "kind_of_order_is_decided_in_this_method": false}, "notes_on_the_results": {"notes": ["By Löwdin's projections, Sb's p orbital along the axis of Vzz holds 1.32 electrons, and the two across it 1.33 each on average. These counts move charge from anions to cations, so they compare only between sites with like neighbours, and to about 0.03 electron. In our tests an imbalance of under 0.2 electron followed the gradient poorly.", "At Ba and Sr, a coarser mesh of k-points may change the gradient by up to a quarter, or by 0.04 × 10²¹ V/m² where it is small.", "The remaining notes are on the crystal's structure and ground state.", "The crystal lies 51 meV per atom above another structure of this formula, one from our own calculations in space group I4/mmm.", "The magnetic order is undecided, since the lowest states are too close to rank with confidence. DFT often gives a metal weak moments that the real one lacks, so this one's may not be real.", "The ground state's bands, in r²SCAN+rVV10, touch or overlap only slightly, and that functional can close a real gap."]}, "run_times": {"this_property": ["r²SCAN+rVV10 single point with electric field gradients, 2 runs (12 atoms, spin-polarised): 31 s (196 k-points) and 46 s (392 k-points) on 16 vCPUs (AMD EPYC).", "r²SCAN+rVV10 single point (12 atoms, 196 k-points, spin-polarised): 36 s on 16 vCPUs (AMD EPYC).", "Together these used 30 vCPU-minutes."]}}